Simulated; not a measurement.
{"material": "A free film of monoclinic (P2₁/c) HfO2 with (001) faces, 6 layers of cations thick, in a 2×1 cell, at its crystal's own lattice, bare, doped with 1 × (1 Zr for Hf) in the cell", "series": ["A free film of HfO2, 6 layers of cations thick, with 4 in each, at its crystal's own lattice, doped with 1 × (1 Zr for Hf) in the cell. What changes is the phase and its face.", "A free film of monoclinic (P2₁/c) HfO2 with (001) faces, 6 layers of cations thick, in a 2×1 cell, at its crystal's own lattice, bare, doped with 1 × (a dopant's neutral group) in the cell. What changes is the dopant."], "method": "Plane-wave PAW DFT in VASP 6.6.1, with static nuclei and a 600 eV cutoff, on a neutral periodic film of Hf23ZrO48 with 14 Å of vacuum and a dipole correction. It was cut from the crystal's r²SCAN+rVV10 structure (indexed on a cell of 5.087, 5.183 and 5.249 Å at 90.0°, 99.3° and 90.0°), with a face of 10.174 × 5.183 Å at 90.0°. Energies are on a 1×2 k-mesh that is shifted off Γ. Levels are on a 1×2 one with Γ, which can miss a band's edge, and so are HSE06's energies, as differences from r²SCAN+rVV10's. One-shot HSE06 is HSE06's energy and levels on r²SCAN+rVV10's orbitals, without self-consistency. There is no vibrational energy, substrate or electrode. The cell has 24 cation sites, 4 in each layer, so the dopants aren't dilute. At each depth the learned potential PET-MAD, with an electrostatic term of ours, searched their sites and surroundings, from the undoped film's r²SCAN+rVV10 structure. The dopants stay in the named layers of cations, or for an anion beside them, and anything that only balances their charge may lie about a layer further. The middle is only 2 layers under a face's, so it isn't the bulk. It is both central layers, which dopants may share, so the sign of the vacuum's step there can depend on which the search took. r²SCAN+rVV10 relaxed the lowest few, with every atom free and steps from PET-MAD, and the other functionals' values are single points on the lowest that keeps the phase, or failing that the lowest. For the solution energy the undoped film takes up 1 cation of monoclinic ZrO2 and gives off 1 cation of monoclinic HfO2. By our own mark, a doped film keeps its phase if the bonds of the half of its cations that lie furthest from the dopants are, as vectors, within 0.16 Å of the undoped film's on average.", "known_errors": ["r²SCAN+rVV10's segregation energies, against 4 estimated from annealed surfaces (Y in ZrO2 and Al2O3, Ca in MgO and Mg in Al2O3): 143% off on average (our mark is 50%), and 3 are too large in size; 4 of 4 have the right sign. This missed our marks. Their trends across dopants, and the solution energies, are unchecked.", "The crystals' ionisation energies in HSE06, one-shot or self-consistent, against 9 from photoemission on oxides and GaN: 7% off on average (our mark is 10%), and 3 are too large in size; the changes between them are 71% off (mark 50%), and 24 of 27 go the right way. This missed our marks.", "A search with twice the effort, from another seed, found a lower form, by over 0.05 eV a cell, in 3 of 35 of the dopants' depths that keep their phase. The largest gain was 1.05 eV a cell, or 70% of their mean solution energy.", "In PBEsol, Quantum ESPRESSO's energies for each area differ from VASP's by 1.1% on average, in 82 of our bare films.", "On average over the 348 of our bare HfO2 films that had both, one-shot HSE06 differs from self-consistent HSE06 by 0.3% in the energy for each area, +0.05 eV (+0.6%) in the ionisation energy and +0.13 eV (+2.5%) in the gap.", "Another code, our DFT code, with its own PAW files, puts the polar, antipolar and tetragonal crystals' r²SCAN+rVV10 energies over the monoclinic's within 2.1 meV per cation of VASP's, and within 3.5%.", "A dopant's own empty level may be further off. One-shot gaps are wider than self-consistent ones by 10% in TiO2, 32% in CeO2, and within 5% of them in our other compounds that had both.", "A doped film often has several nearly tied forms, and which is lowest can change the vacuum's step by 1 eV, or as much as its whole size."], "thickness_at_the_crystal's_density_nm": 1.55, "segregation_energy_eV_per_Zr": {"about": "The film's energy with the dopants there, over that with them in its middle.", "in the top layer": {"r²SCAN+rVV10": -0.195, "r²SCAN": -0.177, "PBEsol": -0.153, "LDA": -0.157, "one-shot HSE06": -0.133, "methods_agree_on_the_sign": "yes"}, "in the second layer": {"r²SCAN+rVV10": -0.019, "r²SCAN": -0.014, "PBEsol": -0.014, "LDA": -0.024, "one-shot HSE06": -0.008, "methods_agree_on_the_sign": "too close to tell"}}, "about_the_edges": "Against the vacuum beside each face. The film's own edges are its last filled and first empty levels, wherever in the film they lie.", "the_undoped_film's_own_edges_eV": {"r²SCAN+rVV10": {"top": {"ionisation_energy": 7.4, "electron_affinity": 3.22}, "bottom": {"ionisation_energy": 7.4, "electron_affinity": 3.22}, "gap": 4.18}, "one-shot HSE06": {"top": {"ionisation_energy": 8.17, "electron_affinity": 2.78}, "bottom": {"ionisation_energy": 8.17, "electron_affinity": 2.78}, "gap": 5.39}}, "about_the_sites": "Coordinations are Hoppe's effective ones, with their weighted bond lengths, and charges are Bader's.", "with_the_dopants": {"in the top layer": {"search": "PET-MAD relaxed 184 starts, of which 0 left the phase, and r²SCAN+rVV10 relaxed 2. Of PET-MAD's starts, 10 came from the forms that like dopants or hosts take. The others ended +0.07 eV from this one.", "r²SCAN+rVV10_change_in_the_bonds_far_from_them_A": 0.0, "that_change_in_each_layer_from_the_top_A": [0.02, 0.01, 0.0, 0.0, 0.0, 0.0], "solution_energy_eV_per_Zr": {"r²SCAN+rVV10": -0.195, "r²SCAN": -0.176, "PBEsol": -0.154, "LDA": -0.165, "one-shot HSE06": -0.135, "methods_agree_on_the_sign": "yes"}, "change_from_the_undoped_film_in_the_top's_vacuum_over_the_bottom's_eV": {"r²SCAN+rVV10": -0.07, "r²SCAN": -0.07, "PBEsol": -0.07, "LDA": -0.07}, "the_film's_own_edges_eV": {"r²SCAN+rVV10": {"top": {"ionisation_energy": 7.33, "electron_affinity": 3.22}, "bottom": {"ionisation_energy": 7.4, "electron_affinity": 3.29}, "gap": 4.11}, "one-shot HSE06": {"top": {"ionisation_energy": 8.1, "electron_affinity": 2.78}, "bottom": {"ionisation_energy": 8.17, "electron_affinity": 2.85}, "gap": 5.32}}, "r²SCAN+rVV10_sites": [{"what": "Zr", "depth_under_the_top_layer_A": -0.15, "coordination": 4.5, "bond_A": 2.048, "bader_charge_e": 2.6}]}, "in the second layer": {"search": "PET-MAD relaxed 186 starts, of which 0 left the phase, and r²SCAN+rVV10 relaxed 1. Of PET-MAD's starts, 12 came from the forms that like dopants or hosts take.", "r²SCAN+rVV10_change_in_the_bonds_far_from_them_A": 0.0, "that_change_in_each_layer_from_the_top_A": [0.01, 0.01, 0.01, 0.0, 0.0, 0.0], "solution_energy_eV_per_Zr": {"r²SCAN+rVV10": -0.019, "r²SCAN": -0.012, "PBEsol": -0.015, "LDA": -0.032, "one-shot HSE06": -0.01, "methods_agree_on_the_sign": "too close to tell"}, "change_from_the_undoped_film_in_the_top's_vacuum_over_the_bottom's_eV": {"r²SCAN+rVV10": -0.02, "r²SCAN": -0.02, "PBEsol": -0.02, "LDA": -0.02}, "the_film's_own_edges_eV": {"r²SCAN+rVV10": {"top": {"ionisation_energy": 7.38, "electron_affinity": 3.21}, "bottom": {"ionisation_energy": 7.4, "electron_affinity": 3.23}, "gap": 4.17}, "one-shot HSE06": {"top": {"ionisation_energy": 8.15, "electron_affinity": 2.77}, "bottom": {"ionisation_energy": 8.17, "electron_affinity": 2.79}, "gap": 5.38}}, "r²SCAN+rVV10_sites": [{"what": "Zr", "depth_under_the_top_layer_A": 2.81, "coordination": 6.2, "bond_A": 2.123, "bader_charge_e": 2.67}]}, "in the middle": {"search": "PET-MAD relaxed 186 starts, of which 0 left the phase, and r²SCAN+rVV10 relaxed 1. Of PET-MAD's starts, 12 came from the forms that like dopants or hosts take.", "r²SCAN+rVV10_change_in_the_bonds_far_from_them_A": 0.0, "that_change_in_each_layer_from_the_top_A": [0.0, 0.0, 0.01, 0.01, 0.01, 0.0], "solution_energy_eV_per_Zr": {"r²SCAN+rVV10": 0.0, "r²SCAN": 0.002, "PBEsol": 0.0, "LDA": -0.008, "one-shot HSE06": -0.001, "methods_agree_on_the_sign": "too close to tell"}, "change_from_the_undoped_film_in_the_top's_vacuum_over_the_bottom's_eV": {"r²SCAN+rVV10": -0.01, "r²SCAN": -0.01, "PBEsol": -0.01, "LDA": -0.01}, "the_film's_own_edges_eV": {"r²SCAN+rVV10": {"top": {"ionisation_energy": 7.39, "electron_affinity": 3.22}, "bottom": {"ionisation_energy": 7.4, "electron_affinity": 3.23}, "gap": 4.17}, "one-shot HSE06": {"top": {"ionisation_energy": 8.16, "electron_affinity": 2.78}, "bottom": {"ionisation_energy": 8.17, "electron_affinity": 2.79}, "gap": 5.38}}, "r²SCAN+rVV10_sites": [{"what": "Zr", "depth_under_the_top_layer_A": 8.08, "coordination": 6.6, "bond_A": 2.133, "bader_charge_e": 2.67}]}}, "r²SCAN+rVV10_structure_with_the_dopants_in_the_top_layer": {"cell_A": [[10.174, 0.0, 0.0], [0.0, 5.183, 0.0], [0.0, 0.0, 29.2]], "fractional_positions": {"O": "0.6844 0.7032 0.7601; 0.1845 0.7100 0.7599; 0.9604 0.1984 0.7488; 0.4586 0.1943 0.7481; 0.9252 0.7023 0.7033; 0.4249 0.7013 0.7030; 0.2283 0.2537 0.6893; 0.7279 0.2527 0.6891; 0.6907 0.7640 0.6720; 0.1922 0.7673 0.6720; 0.0007 0.3223 0.6547; 0.5002 0.3207 0.6544; 0.9551 0.8199 0.6149; 0.4554 0.8195 0.6147; 0.7714 0.2541 0.5957; 0.2712 0.2539 0.5956; 0.7262 0.7417 0.5841; 0.2262 0.7416 0.5841; 0.0428 0.1777 0.5635; 0.5431 0.1770 0.5635; 0.9954 0.6770 0.5259; 0.4953 0.6766 0.5259; 0.8133 0.2445 0.5050; 0.3133 0.2445 0.5049; 0.7669 0.7569 0.4947; 0.2669 0.7568 0.4947; 0.0848 0.3244 0.4738; 0.5849 0.3245 0.4738; 0.5373 0.8238 0.4362; 0.0373 0.8237 0.4362; 0.8539 0.2599 0.4156; 0.3539 0.2599 0.4156; 0.8089 0.7475 0.4040; 0.3089 0.7476 0.4040; 0.6247 0.1820 0.3849; 0.1247 0.1820 0.3849; 0.5797 0.6796 0.3451; 0.0797 0.6796 0.3451; 0.8878 0.2343 0.3277; 0.3878 0.2343 0.3277; 0.8525 0.7482 0.3103; 0.3525 0.7482 0.3103; 0.6548 0.2990 0.2967; 0.1548 0.2990 0.2967; 0.6228 0.8053 0.2515; 0.1228 0.8053 0.2515; 0.8963 0.2929 0.2399; 0.3963 0.2929 0.2399", "Zr": "0.8050 0.9550 0.7299", "Hf": "0.3047 0.9551 0.7286; 0.0741 0.4683 0.7203; 0.5727 0.4657 0.7200; 0.8366 0.5433 0.6412; 0.3369 0.5434 0.6409; 0.6168 0.0436 0.6280; 0.1161 0.0450 0.6279; 0.8776 0.9569 0.5517; 0.3778 0.9569 0.5517; 0.6601 0.4581 0.5377; 0.1601 0.4582 0.5376; 0.9201 0.5432 0.4621; 0.4201 0.5431 0.4621; 0.7025 0.0445 0.4480; 0.2025 0.0445 0.4480; 0.9638 0.9567 0.3718; 0.4639 0.9568 0.3718; 0.7432 0.4580 0.3586; 0.2432 0.4580 0.3586; 0.0075 0.5351 0.2792; 0.5075 0.5350 0.2792; 0.7760 0.0469 0.2710; 0.2760 0.0469 0.2710"}}, "run_times": ["a crystal's r²SCAN+rVV10 relaxation in VASP, with steps from PET-MAD, 2 runs (12 atoms): 274 to 473 s each on 16 vCPUs (AMD EPYC).", "a search of the faces with the learned potential PET-MAD, 4 runs (36 to 72 atoms): 132 to 349 s each on 16 vCPUs (AMD EPYC, Intel Xeon).", "a film's r²SCAN+rVV10 relaxation in VASP, with steps from PET-MAD, 8 runs (36 to 72 atoms): 604 to 1,335 s each on 16 vCPUs (AMD EPYC, Intel Xeon).", "a search of the dopants' sites with the learned potential PET-MAD, 6 runs (72 atoms): 75 to 155 s each on 32 vCPUs (AMD EPYC, Intel Xeon).", "a search of the dopants' sites with the learned potential PET-MAD, 9 runs (72 atoms): 39 to 90 s each on 8 vCPUs (AMD EPYC, Intel Xeon).", "a film's single points in VASP, in r²SCAN+rVV10, r²SCAN, PBEsol and the LDA, with Bader's charges by critic2, 4 runs (72 atoms): 1,451 to 2,103 s each on 16 vCPUs (AMD EPYC, Intel Xeon).", "a film's one-shot HSE06 single point in VASP, after one in r²SCAN+rVV10, 4 runs (72 atoms): 907 to 1,170 s each on 16 vCPUs (AMD EPYC, Intel Xeon).", "a crystal's single points in VASP, in r²SCAN+rVV10, r²SCAN, PBEsol and the LDA, with Bader's charges by critic2 (24 atoms): 471 s on 8 vCPUs (AMD EPYC).", "a crystal's one-shot HSE06 single point in VASP, after one in r²SCAN+rVV10 (24 atoms): 163 s on 16 vCPUs (AMD EPYC).", "a crystal's single points in VASP, in r²SCAN+rVV10, r²SCAN, PBEsol and the LDA, with Bader's charges by critic2, 2 runs (12 atoms): 176 to 179 s each on 16 vCPUs (AMD EPYC).", "a crystal's one-shot HSE06 single point in VASP, after one in r²SCAN+rVV10, 2 runs (12 atoms): 135 to 197 s each on 8 vCPUs (AMD EPYC)."]}